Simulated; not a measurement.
{"formula": "AgZn3GaS5", "space_group": "P1", "property": "piezoelectric response", "method": {"name": "r²SCAN, from the Berry phases and stresses of strained cells, the Born charges and the vibrations at Γ, at 0 K", "program": "dft", "known_error": "In our tests of r²SCAN on three crystals like wurtzite, d₃₃ was 2 to 20% from the measured one, and a soft crystal's coefficients, or those whose electrons' and atoms' parts largely cancel, can be much further off."}, "notes": ["The coefficients are the independent ones of one domain, in Voigt's notation, with x along a and y in the plane of a and b. e is for a held strain, and d for a free crystal. Both change sign in the inverted crystal.", "The remaining notes are on the crystal's structure and ground state.", "r²SCAN puts Cu's and Ag's filled d levels too high, so such a compound's gap is typically 0.6 to 1.1 eV too narrow, and can close."], "caution": "Some of these results are doubtful; see the notes after them.", "structure": {"cell": {"a": 6.339, "b": 6.667, "c": 10.193, "alpha": 70.97, "beta": 90, "gamma": 89.96}, "sites": [["Ag", "1a", 0, 0, 0], ["Ag", "1a", 0.4981, 0.1329, 0.4015], ["Zn", "1a", 0.0056, 0.7866, 0.407], ["Zn", "1a", 0.0064, 0.4077, 0.1982], ["Zn", "1a", 0.497, 0.3434, 0.9973], ["Zn", "1a", 0.5087, 0.9243, 0.8072], ["Zn", "1a", 0.512, 0.5241, 0.6027], ["Zn", "1a", 1.0029, 0.596, 0.8029], ["Ga", "1a", 0.0052, 0.1915, 0.6002], ["Ga", "1a", 0.5057, 0.7268, 0.2027], ["S", "1a", 0.1007, 0.1283, 0.4016], ["S", "1a", 0.1356, 0.5154, 0.6051], ["S", "1a", 0.1349, 0.3567, 1.0011], ["S", "1a", 0.1393, 0.9303, 0.784], ["S", "1a", 0.1457, 0.7206, 0.2161], ["S", "1a", 0.6025, 0.9985, 0.0085], ["S", "1a", 0.6338, 0.6, 0.7976], ["S", "1a", 0.6369, 0.7737, 0.4], ["S", "1a", 0.6377, 0.4181, 0.1877], ["S", "1a", 0.6456, 0.1926, 0.6179]], "relaxed_in": "r²SCAN", "starting_structure": "a calculated one from the Materials Project"}, "values": {"largest_longitudinal_e_C_per_m2": 0.19, "largest_longitudinal_d_pC_per_N": 2.4, "largest_shear_d_pC_per_N": 4.7, "size_of_hydrostatic_d_pC_per_N": 0.7, "largest_longitudinal_g_mV_m_per_N": 30.8, "largest_thickness_coupling_k2_percent": 0.3, "largest_shear_thickness_coupling_k2_percent": 0.9, "largest_clamped_film_e31f_C_per_m2": 0.22, "largest_harvesting_figure_GPa": 0.6, "e_C_per_m2": {"e11": -0.19, "e12": 0.15, "e13": 0.15, "e14": 0.0, "e15": 0.0, "e16": 0.0, "e21": 0.01, "e22": 0.0, "e23": 0.0, "e24": -0.01, "e25": 0.0, "e26": 0.11, "e31": 0.01, "e32": -0.01, "e33": 0.0, "e34": 0.0, "e35": 0.12, "e36": 0.0}, "d_pC_per_N": {"d11": -2.4, "d12": 1.6, "d13": 1.5, "d14": 0.0, "d15": -0.1, "d16": -0.1, "d21": 0.1, "d22": 0.0, "d23": 0.0, "d24": -0.2, "d25": -0.1, "d26": 4.5, "d31": 0.1, "d32": -0.1, "d33": 0.0, "d34": -0.1, "d35": 4.6, "d36": -0.1}}, "ground_state": {"method": "r²SCAN", "program": "dft", "energy_above_hull_meV_per_atom": 13, "magnetic_order": "none"}, "notes_on_the_results": {"notes": ["Elastic constants, with the atoms free and no field: C₁₁ = 138, C₁₂ = 46.0, C₁₃ = 47.1, C₂₂ = 113, C₂₃ = 56.9, C₃₃ = 116, C₄₄ = 27.6, C₅₅ = 25.5 and C₆₆ = 24.5 GPa, among others.", "The longitudinal e is largest in size along a, at −0.19 C/m². Of that, +0.69 comes from the electrons with the atoms held, and −0.88 from the atoms' shifts.", "A plate's most nearly longitudinal thickness vibration has a coupling k² of up to 0.3%, with the plate's normal along a. Along it, the static permittivity with the cell held is 8.9, and the stiffness against stretching is 138 GPa. A shear thickness vibration's k² is up to 0.9%, with the normal along (x, y, z) = (−0.85, 0.39, 0.35). Its motion is along (x, y, z) = (0.41, 0.66, 0.63), with an e of 0.16 C/m² in size and a stiffness at zero field of 35.4 GPa. The static permittivity along that normal is 8.8.", "In a film that its substrate holds in the plane, the transverse coefficient e₃₁,f, which is the charge on its faces for a stretch in the plane, is up to 0.22 C/m² in size, with the film's normal along a. With that normal, e₃₁,f is +0.22 C/m² for any stretch in the plane. Of the +0.22, −0.57 comes from the electrons with the atoms held, and +0.79 from the atoms' shifts. The harvesting figure e₃₁,f²/ε is up to 0.60 GPa, with the normal along a, where the film's relative permittivity is 8.9.", "In size, the largest longitudinal d is 2.4 pC/N, along a. The largest voltage coefficient g of a plate with electrodes on its faces, which is d over the free crystal's permittivity, both along its normal, is 30.8 mV m/N, along a. The largest shear coefficient of any cut is 4.7 pC/N in size, with the field along (x, y, z) = (0.00, −0.66, 0.75), and the shear in a plane that contains the field. The hydrostatic coefficient, which is the polarisation that an equal pressure on all sides gives, is 0.7 pC/N in size.", "The electrons' and the atoms' parts largely cancel, so e and the figures that follow from it are rough."]}, "run_times": {"this_property": ["r²SCAN DFPT Γ-point phonons, permittivity and Born charges with their ground state (20 atoms, 36 k-points, further k-points of its own for the field's response): 3.8 min on 16 vCPUs (AMD EPYC).", "r²SCAN single point with Berry-phase polarisation, 13 runs (20 atoms, 48 k-points): 9 to 18 s each on 16 vCPUs (AMD EPYC), summing to 3.1 min.", "Together these used 1.8 vCPU-hours."]}}